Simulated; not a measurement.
{"formula": "Cs3Sr2Cl7", "space_group": "I4/mmm", "property": "relaxed structure and formation energy", "method": {"name": "r²SCAN+rVV10", "program": "dft"}, "notes": ["A learned potential took the relaxation's first steps, and DFT finished it. No distortion of lower symmetry was looked for, except any that an order of spins or orbitals brings, so the crystal may be unstable against one.", "The hull is built from a list of measured and predicted phases of these elements, in the same method. Most of those were relaxed by a learned potential and then loosely by DFT, which in a few left the potential's cell as it was.", "A label such as Cs1 counts that element's sites, in the structure's order.", "The formation energy is relative to bcc Cs, fcc Sr (ferromagnetic in r²SCAN+rVV10, unlike the real metal; the moments lower that metal by about 8 meV per Sr atom) and Cl₂ molecules.", "Our list of phases has no other structure of this formula, so none was compared.", "The gap of a halide in r²SCAN+rVV10 is typically 25 to 35% too narrow, by our tests."], "values": {"formation_energy_eV_per_atom": -2.615, "energy_above_hull_meV_per_atom": 35, "cohesive_energy_eV_per_atom": 3.9, "band_gap_eV": 5.58, "gap_is_direct": false, "least_direct_gap_eV": 5.69, "density_g_per_cm3": 3.07, "volume_Å3_per_atom": 37.02, "magnetic_order": "none", "dimensions_of_bonding": 3, "is_polar": false, "nearest_neighbours_Å": {"Sr–Cl": 2.8, "Cs–Cl": 3.36}, "neighbours": {"Cs1": "12 Cl (8 at 3.89 and 4 at 3.96 Å) [CsCl₁₂ cuboctahedron]", "Cs2": "9 Cl (1 at 3.36, 4 at 3.71 and 4 at 3.99 Å)", "Sr": "6 Cl (4 at 2.80, 1 at 2.82 and 1 at 2.84 Å) [SrCl₆ octahedron]", "Cl1": "2 Sr at 2.84 Å (180° apart) and 4 Cs at 3.96 Å", "Cl2": "1 Sr at 2.82 Å and 5 Cs (1 at 3.36 and 4 at 3.99 Å)", "Cl3": "2 Sr at 2.80 Å (175° apart) and 4 Cs (2 at 3.71 and 2 at 3.89 Å)"}, "lowest_mixture_of_other_formulas": [{"formula": "CsSr2Cl5", "space_group": "P2_1/c", "share_of_atoms": 0.667, "formation_energy_eV_per_atom": -2.806, "structure_is_by_analogy": true}, {"formula": "CsCl", "space_group": "Pm-3m", "share_of_atoms": 0.333, "formation_energy_eV_per_atom": -2.341, "structure_is_from": "the Materials Project"}], "energy_above_that_mixture_meV_per_atom": 35}, "structure": {"cell": {"a": 5.601, "c": 28.317}, "sites": [["Cs", "2a", 0, 0, 0], ["Cs", "4e", 0, 0, 0.1816], ["Sr", "4e", 0, 0, 0.3998], ["Cl", "2b", 0, 0, 0.5], ["Cl", "4e", 0, 0, 0.3003], ["Cl", "8g", 0, 0.5, 0.0956]], "relaxed_in": "r²SCAN+rVV10", "before_relaxation": {"source": "a calculated one, made by putting other elements into a structure from the Materials Project or the Crystallography Open Database and relaxing it with the learned potential PET-OMat", "space_group": "I4/mmm", "cell": {"a": 5.703, "c": 29.081}, "sites": [["Cs", "2a", 0, 0, 0], ["Cs", "4e", 0, 0, 0.1842], ["Sr", "4e", 0, 0, 0.4002], ["Cl", "2b", 0, 0, 0.5], ["Cl", "4e", 0, 0, 0.3018], ["Cl", "8g", 0, 0.5, 0.0972]]}}, "notes_on_the_results": {"notes": ["Through its 6 Cl, Sr shares corners with 5 Sr (Sr–Cl–Sr 175 to 180°). That count leaves out Cs.", "The relaxed crystal is itself among the listed phases, one built by analogy with a form of Cs₃Ca₂Cl₇.", "No moments survive from a start with parallel spins.", "The band gap is indirect, from the zone-boundary point k = (0.5, 0.5, 0) to Γ. The least direct gap lies at Γ. Here k is in the reciprocal axes of the conventional cell."], "on_the_method": {"known_error": "On compounds with a large volume per atom in our tests, it missed measured formation enthalpies by 0.06 eV per atom and volumes by 1.7% on average. Its competing phases and elements may have used any of our builds. Put on one zero, their energies agreed within 0.13 meV per atom in nine of ten, but about one magnetic run in fifty ended in another state."}}, "run_times": {"relaxation_and_ground_state": ["The learned potential PET-MAD, first guess at the structure, which DFT may not use (12 atoms): 11 s on 4 vCPUs (AMD EPYC).", "r²SCAN+rVV10 single point (12 atoms, 25 k-points, spin-polarised): 16 s on 4 vCPUs (Intel Xeon).", "r²SCAN+rVV10 relaxation (12 atoms, 25 k-points, 6 steps): 19 s on 4 vCPUs (Intel Xeon).", "r²SCAN+rVV10 relaxation (12 atoms, 100 k-points, 2 steps): 14 s on 16 vCPUs (Intel Xeon).", "r²SCAN+rVV10 single point with band energies (12 atoms, 25 k-points, bands at 30 k-points): 10 s on 16 vCPUs (Intel Xeon).", "r²SCAN+rVV10 single point with band energies (12 atoms, 25 k-points, bands at 7 k-points): 11 s on 4 vCPUs (Intel Xeon).", "Together these used 10 vCPU-minutes."]}}